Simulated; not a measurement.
{"formula": "MgHg2S3", "space_group": "Imm2", "property": "point defect", "of": {"defect": "interstitial Hg"}, "method": {"name": "HSE06 supercell at one k-point, with the atoms held where r²SCAN+rVV10 left them after a search in PBEsol, and corrected for its size", "program": "VASP 6.6.1, with our DFT code for the band gap and the permittivities, and pydefect 0.10.1 for the correction"}, "notes": ["Charges from +2 to 0 were calculated, in a supercell of 48 atoms whose images lie 10.1 Å apart. There, at one mean-value k-point, away from Γ, VASP relaxed seven defect structures with PBEsol, and then, with r²SCAN+rVV10, the best at each charge that the defect held. A relaxation stops, often at its first step in the second functional, once it is predicted to gain under 4 meV more in the first or 8 meV in the second, and that gain is counted. One that runs out of steps may have up to 50 meV left. The size correction (after Kumagai and Oba) uses a static permittivity of 13.0 to 15.6 by axis.", "Only its likeliest places were calculated, so a lower one may have been missed. Only the nearest neighbours are listed, so longer bonds may be left out.", "A shallow level's depth isn't the hybrid's own, since the model takes its mass and permittivity from the study in r²SCAN.", "The remaining notes are on the crystal's structure and ground state.", "Without spin–orbit coupling, a narrow gap in r²SCAN+rVV10 of a compound of Sb, Te, Hg or Tl can be too wide as well as too narrow."], "caution": "Some of these results are doubtful; see the notes after them.", "structure": {"cell": {"a": 4.125, "b": 12.313, "c": 5.781}, "sites": [["Mg", "2a", 0, 0, 0], ["Hg", "4d", 0, 0.3348, 0.0057], ["S", "2b", 0, 0.5, 0.2739], ["S", "4d", 0, 0.161, 0.2455]], "relaxed_in": "r²SCAN+rVV10", "starting_structure": "a calculated one from the Alexandria database"}, "values": {"host_band_gap_eV": 1.54, "stable_charges": [2, 1, 0], "further_charges_may_be_stable": true, "transition_levels": [{"charges": "+2/+1", "above_valence_band_eV": 1.5, "below_conduction_band_eV": 0.04, "kind": "shallow donor"}, {"charges": "+1/0", "above_valence_band_eV": 1.53, "below_conduction_band_eV": 0.01, "kind": "shallow donor"}]}, "ground_state": {"method": "r²SCAN+rVV10", "program": "our DFT code", "energy_above_hull_meV_per_atom": 54, "magnetic_order": "none"}, "notes_on_the_results": {"notes": ["VASP then ran HSE06 on three of the defect's structures and on the perfect cell, with the atoms held. Those are the states that were stable in r²SCAN or might become so, and the hybrid hasn't tested any other charge. The valence-band top is the perfect cell's highest level, moved by r²SCAN's step from its k-point to the true top, and the gap of 1.5 eV is HSE06's by our DFT code. These values leave out spin–orbit coupling, which narrows the ground state's gap by 0.02 eV.", "As the Fermi level rises through the gap, the defect's charge goes from +2 to +1, then 0. (+2/+1) is shallow: no deeper state of its electron was found, and a hydrogen-like model with a calculated band mass of 0.15 free-electron masses binds it by roughly 0.041 eV. (+1/0) is shallow: no deeper state of its electron was found, and a hydrogen-like model with a calculated band mass of 0.15 free-electron masses binds it by roughly 0.01 eV. No negative state was found to be stable in the gap.", "Counting from the valence-band top, the study from r²SCAN+rVV10's energies, in the same gap, has (+2/+1) shallow, about 0.041 eV from the conduction-band bottom by a hydrogen-like model; (+1/0) shallow, about 0.01 eV from the conduction-band bottom by a hydrogen-like model.", "At a charge of +2, it has 4 S at 2.54 to 2.65 Å and 2 Mg at 3.09 Å.", "No run was made at a negative charge, since the search stops where PBEsol shows no level of the defect's own for more electrons, so such a state isn't ruled out.", "Another form of this crystal is 1 meV per atom lower, so this one may be unstable to a distortion that this supercell can't hold."], "on_the_method": {"known_error": "This sort of defect wasn't checked systematically, but donors' levels deeper than 0.1 eV were 0.3 eV from measured ones on average, and anion vacancies' 0.5 eV."}}, "run_times": {"this_property": ["Our DFT code, r²SCAN single point, 2 runs (6 atoms): 4 s (64 k-points) and 12 s (243 k-points) on 4 vCPUs (Intel Xeon 6975P-C).", "Our DFT code, r²SCAN single point with band energies (6 atoms, 144 k-points, bands at 162 k-points): 7 s on 16 vCPUs (AMD EPYC).", "Our DFT code, r²SCAN single point with band energies (6 atoms, 144 k-points, bands at 4 k-points): 7 s on 4 vCPUs (Intel Xeon Platinum 8488C).", "Our DFT code, HSE06 single point (6 atoms, 135 k-points): 48 s on 16 vCPUs (AMD EPYC).", "Our DFT code, r²SCAN single point with band energies (6 atoms, 135 k-points, bands at 4 k-points): 10 s on 4 vCPUs (AMD EPYC).", "Our DFT code, r²SCAN DFPT Γ-point phonons, permittivity and Born charges with their ground state (6 atoms, 144 k-points, 972-point k-mesh for the density and further k-points of its own for the field's response): 58 s on 16 vCPUs (AMD EPYC).", "pydefect, finite-size charge corrections, 9 runs: 2 to 3 s each on 4 vCPUs (AMD EPYC), summing to 26 s.", "Its runs, timed or not, include those on the perfect crystal, and the semilocal search for the defect's structures."]}}